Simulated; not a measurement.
{"formula": "InBr3", "space_group": "C2/m", "property": "large polarons", "method": {"name": "r²SCAN+rVV10, by Fröhlich's model and Feynman's solution of it, from the band masses, the Born charges and the vibrations at Γ, with the response to a field in r²SCAN", "program": "dft", "known_error": "In our tests on six simple semiconductors and halides, the electrons' coupling lay within 20% of the value that follows from measurements in five (listed by Devreese, arXiv:cond-mat/0004497) and was half of it in CuCl (whose measured phonon we took from memory), and holes, edges of d or f bands and compounds of Pb, Bi or Po weren't tested."}, "notes": ["Spin–orbit coupling is left out. Where an edge is made of the levels of In or Br, other than s levels, it can change that carrier's mass severalfold, and the other values change with the mass.", "Masses are in electron masses, at the polar phonons' energy from each band edge, and α is the Fröhlich coupling. The model leaves out short-range forces, which can trap a carrier whatever its α.", "Here k is in the reciprocal vectors of the cell that is given.", "The remaining notes are on the crystal's structure and ground state.", "The gap of a halide in r²SCAN+rVV10 is typically 25 to 35% too narrow, by our tests."], "structure": {"cell": {"a": 6.729, "b": 11.648, "c": 6.683, "beta": 109.16}, "sites": [["In", "4g", 0, 0.1665, 0], ["Br", "4i", 0.2321, 0, 0.2477], ["Br", "8j", 0.2474, 0.173, 0.7556]], "relaxed_in": "r²SCAN+rVV10", "starting_structure": "a measured one from the Crystallography Open Database"}, "values": {"electron_frohlich_coupling": 1.85, "electron_polaron_binding_meV": 40, "electron_polaron_mass_m_e": 0.55, "hole_frohlich_coupling": 4.02, "hole_polaron_binding_meV": 89, "hole_polaron_mass_m_e": 5.0, "mean_longitudinal_polar_phonon_meV": 21}, "ground_state": {"method": "r²SCAN+rVV10", "program": "dft", "energy_above_hull_meV_per_atom": 0, "magnetic_order": "none"}, "notes_on_the_results": {"notes": ["ε∞ is 3.81 and ε₀ is 6.99, and 1/ε∞ − 1/ε₀, as a mean over directions, is 0.114. The longitudinal polar modes that screen most lie between 11 and 27 meV.", "Electrons, at Γ: the conductivity mass is 0.39, and α uses ⟨√m⟩² = 0.39. Summed over the polar modes, α is 1.85, and with a mean phonon of 21 meV the length √(ħ/2mω) is 21.7 Å. The polaron is bound by 39.6 meV, and its mass is 0.55. Another valley at the zone-boundary point k = (0.5, 0.5, −0.5), 0.10 eV further from the gap, is left out.", "Holes, at the zone-boundary point k = (0, 1, 0): the conductivity mass is 1.6, and α uses ⟨√m⟩² = 1.8. Summed over the polar modes, α is 4.02, and with a mean phonon of 21 meV the length √(ħ/2mω) is 10.1 Å. The polaron is bound by 89.0 meV, and its mass is 5.0. With the band's anisotropy, the coupling is taken to add to the polaron's mass as α = 4.58 would in a round band. By direction and band, the masses run from about 0.87 to 4.6 or more, so one mass stands for them only roughly. Another valley at a point near k = (0.4, 0.47, −0.17), 0.10 eV further from the gap, is left out."]}, "run_times": {"this_property": ["r²SCAN+rVV10 finite-difference Γ-point phonons with their ground state (8 atoms, 36 k-points): 27 s on 16 vCPUs (Intel Xeon).", "r²SCAN DFPT permittivity and Born charges with their ground state (8 atoms, 36 k-points, further k-points of its own for the field's response): 9 s on 16 vCPUs (AMD EPYC).", "r²SCAN+rVV10 single point with band energies, 2 runs (8 atoms, 36 k-points, bands at 105 k-points): 6 to 10 s each on 16 vCPUs.", "r²SCAN+rVV10 single point with band energies, 6 runs (8 atoms, 36 k-points): from 9 s (bands at 8 k-points) to 15 s (bands at 34 k-points) on 4 vCPUs (Intel Xeon), summing to 71 s.", "Together these used 19 vCPU-minutes."]}}